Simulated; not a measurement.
{"formula": "MgHfIr2", "space_group": "P4/mmm", "property": "relaxed structure and formation energy", "method": {"name": "r²SCAN", "program": "dft", "known_error": "On alloys and other crystals with few anions or none in our tests, it missed measured formation enthalpies by 0.05 eV per atom and volumes by 1.5% on average. Its competing phases and elements may have used any of our builds. Put on one zero, their energies agreed within 0.13 meV per atom in nine of ten, but about one magnetic run in fifty ended in another state."}, "notes": ["A learned potential took the relaxation's first steps, and DFT finished it. No distortion of lower symmetry was looked for, except any that an order of spins or orbitals brings, so the crystal may be unstable against one.", "The values with spin–orbit coupling rest on a further run, with no atom moved. All the others leave it out.", "The hull is built from a list of measured and predicted phases of these elements, in the same method. Most of those were relaxed by a learned potential and then loosely by DFT, which in a few left the potential's cell as it was.", "In our tests the cohesive energies of 22 transition metals missed by 0.4 eV per atom on average, and a compound carries its elements' errors in proportion.", "The formation energy is relative to hcp Mg, hcp Hf and fcc Ir."], "caution": "Some of these results are doubtful; see the notes after them.", "values": {"formation_energy_eV_per_atom": -0.873, "energy_above_hull_meV_per_atom": 35, "cohesive_energy_eV_per_atom": 6.45, "band_gap_eV": 0.0, "states_at_fermi_level_per_eV_per_atom": 0.21, "unenhanced_sommerfeld_coefficient_mJ_per_K2_per_mol_of_atoms": 0.5, "density_g_per_cm3": 15.15, "volume_Å3_per_atom": 16.09, "magnetic_order": "none", "formation_energy_with_spin_orbit_eV_per_atom": -0.864, "band_gap_with_spin_orbit_eV": 0.0, "states_at_fermi_level_with_spin_orbit_per_eV_per_atom": 0.2, "dimensions_of_bonding": 3, "is_polar": false, "nearest_neighbours_Å": {"Mg–Ir": 2.75, "Hf–Ir": 2.76}, "neighbours": {"Mg": "8 Ir at 2.75 Å, 2 Hf at 3.11 Å and 4 Mg at 3.22 Å", "Hf": "8 Ir at 2.76 Å, 2 Mg at 3.11 Å and 4 Hf at 3.22 Å", "Ir": "4 Mg at 2.75 Å, 4 Hf at 2.76 Å and 6 Ir (1 at 3.10, 1 at 3.12 and 4 at 3.22 Å)"}, "lowest_mixture_of_other_formulas": [{"formula": "Mg2HfIr3", "space_group": "Cmmm", "share_of_atoms": 0.75, "formation_energy_eV_per_atom": -0.743, "structure_is_from": "Alexandria"}, {"formula": "HfIr", "space_group": "Cmcm", "share_of_atoms": 0.25, "formation_energy_eV_per_atom": -1.053, "structure_is_by_analogy": true}], "energy_above_that_mixture_meV_per_atom": -53}, "structure": {"cell": {"a": 3.219, "c": 6.212}, "sites": [["Mg", "1a", 0, 0, 0], ["Hf", "1b", 0, 0, 0.5], ["Ir", "2h", 0.5, 0.5, 0.2491]], "relaxed_in": "r²SCAN", "before_relaxation": {"source": "a calculated one from the Open Quantum Materials Database", "space_group": "P4/mmm", "cell": {"a": 3.239, "c": 6.233}, "sites": [["Mg", "1a", 0, 0, 0], ["Hf", "1b", 0, 0, 0.5], ["Ir", "2h", 0.5, 0.5, 0.2498]]}}, "notes_on_the_results": {"notes": ["The states at the Fermi level are averaged over about 0.1 eV. Its bands overlap so little that this average may be what gives it most of them, so they and the Sommerfeld coefficient are only rough.", "The crystal lies 35 meV per atom above another structure of this formula, one from the Materials Project in space group Fm-3m. That structure has a formation energy of −0.908 eV per atom and 16.0 Å³ per atom, and is listed with 4 atoms in its primitive cell. On its own mesh of k-points, that structure's gap is zero in r²SCAN.", "No lower state came from starting with parallel spins. The relaxation ended with a net 0.06 μB in its cell of 4 atoms, which counts as only a trace, so the final run had no spin.", "It has no gap, as the valence and conduction bands overlap, by at least 0.18 eV.", "With spin–orbit coupling it has no gap, as the valence and conduction bands overlap by at least 0.12 eV. Without it there is none, as they overlap by at least 0.18 eV. The two overlaps come from different k-points, so a change in them needn't all be the coupling's."]}, "run_times": {"relaxation_and_ground_state": ["The learned potential PET-MAD, first guess at the structure, which DFT may not use (4 atoms): 12 s on 4 vCPUs (AMD EPYC).", "r²SCAN single point, 4 runs (4 atoms): from 5 s (486 k-points, light settings) to 10 s (486 k-points, spin-polarised, light settings) on 4 vCPUs, summing to 28 s.", "r²SCAN relaxation, 2 runs (4 atoms, 576 k-points, spin-polarised, 5 steps): 15 to 18 s each on 4 vCPUs (AMD EPYC).", "r²SCAN relaxation (4 atoms, 3,150 k-points, 5 steps): 10 s on 16 vCPUs (Intel Xeon).", "r²SCAN single point with band energies, 3 runs (4 atoms, 648 k-points): from 6 s (bands at 17 k-points) to 18 s (bands at 306 k-points) on 4 vCPUs, summing to 32 s.", "r²SCAN single point with band energies (4 atoms, 648 k-points, bands at 956 k-points): 7 s on 16 vCPUs (AMD EPYC).", "r²SCAN single point with density of states (4 atoms, 2,250 k-points): 16 s on 4 vCPUs (Intel Xeon).", "r²SCAN+SOC single point with density of states (4 atoms, 2,250 k-points): 14 s on 16 vCPUs (Intel Xeon).", "r²SCAN+SOC single point with band energies (4 atoms, 2,250 k-points, bands at 13 k-points): 12 s on 16 vCPUs (Intel Xeon).", "Together these used 20 vCPU-minutes."]}}